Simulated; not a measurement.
{"formula": "Y2AsO", "space_group": "Pmmn", "property": "relaxed structure and formation energy", "method": {"name": "r²SCAN", "program": "dft", "known_error": "On compounds other than oxides and halides in our tests, it missed measured formation enthalpies by 0.06 eV per atom and volumes by 1.6% on average. Its competing phases and elements may have used any of our builds. Put on one zero, their energies agreed within 0.13 meV per atom in nine of ten, but about one magnetic run in fifty ended in another state."}, "notes": ["A learned potential took the relaxation's first steps, and DFT finished it. No distortion of lower symmetry was looked for, except any that an order of spins or orbitals brings, so the crystal may be unstable against one.", "The hull is built from a list of measured and predicted phases of these elements, in the same method. Most of those were relaxed by a learned potential and then loosely by DFT, which in a few left the potential's cell as it was.", "In our tests the cohesive energies of 22 transition metals missed by 0.4 eV per atom on average, and a compound carries its elements' errors in proportion.", "The states at the Fermi level are averaged over about 0.1 eV.", "A label such as Y1 counts that element's sites, in the structure's order.", "The formation energy is relative to hcp Y (ferromagnetic in r²SCAN, unlike the real metal; the moments lower that metal by about 40 meV per Y atom), black As (not its usual form) and O₂ molecules.", "Our list of phases has no other structure of this formula, so none was compared.", "This is the lowest state found from eight collinear starts."], "values": {"formation_energy_eV_per_atom": -2.477, "energy_above_hull_meV_per_atom": 44, "cohesive_energy_eV_per_atom": 5.96, "band_gap_eV": 0.0, "states_at_fermi_level_per_eV_per_atom": 0.33, "unenhanced_sommerfeld_coefficient_mJ_per_K2_per_mol_of_atoms": 0.79, "density_g_per_cm3": 5.32, "volume_Å3_per_atom": 20.97, "magnetic_order": "none", "dimensions_of_bonding": 3, "is_polar": false, "nearest_neighbours_Å": {"Y–O": 2.24, "Y–As": 2.93}, "neighbours": {"Y1": "5 As (4 at 2.93 and 1 at 2.94 Å) and 4 Y at 3.60 Å [YAs₅ square pyramid]", "Y2": "4 O (2 at 2.24 and 2 at 2.27 Å) and 2 As at 3.05 Å", "As": "7 Y (4 at 2.93, 1 at 2.94 and 2 at 3.05 Å)", "O": "4 Y (2 at 2.24 and 2 at 2.27 Å)"}, "shortest_distances_of_other_pairs_Å": {"Y–Y": 3.49}, "lowest_mixture_of_other_formulas": [{"formula": "YAs", "space_group": "Fm-3m", "share_of_atoms": 0.5, "formation_energy_eV_per_atom": -1.816, "structure_is_from": "the Materials Project"}, {"formula": "Y2O3", "space_group": "Ia-3", "share_of_atoms": 0.417, "formation_energy_eV_per_atom": -3.871, "structure_is_from": "the Materials Project"}, {"formula": "Y", "share_of_atoms": 0.083}], "energy_above_that_mixture_meV_per_atom": 44}, "structure": {"origin_choice": 2, "cell": {"a": 3.858, "b": 4.171, "c": 10.424}, "sites": [["Y", "2a", 0.25, 0.25, 0.106], ["Y", "2b", 0.25, 0.75, 0.4026], ["As", "2a", 0.25, 0.25, 0.8239], ["O", "2a", 0.25, 0.25, 0.4822]], "relaxed_in": "r²SCAN", "before_relaxation": {"source": "a calculated one from the Alexandria database", "space_group": "Pmmn", "origin_choice": 2, "cell": {"a": 3.884, "b": 4.186, "c": 10.502}, "sites": [["Y", "2a", 0.25, 0.25, 0.1056], ["Y", "2b", 0.25, 0.75, 0.4017], ["As", "2a", 0.25, 0.25, 0.8255], ["O", "2a", 0.25, 0.25, 0.4836]]}}, "notes_on_the_results": {"notes": ["Through its 5 As, Y1 shares edges with 10 Y, and corners with 10 Y (Y–As–Y 128 to 151°). Through its 2 As and 4 O, Y2 shares edges with 8 Y, and corners with 8 Y (Y–O/As–Y 128 to 141°).", "The relaxed crystal is itself among the listed phases, one from Alexandria."]}, "run_times": {"relaxation_and_ground_state": ["The learned potential PET-MAD, first guess at the structure, which DFT may not use (8 atoms): 16 s on 4 vCPUs (Intel Xeon).", "r²SCAN single point, 15 runs: from 7 s (8 atoms, 60 k-points, spin-polarised) to 2.4 min (8 atoms, 528 k-points, spin-polarised) on 4 vCPUs, summing to 7.1 min.", "r²SCAN relaxation (8 atoms, 240 k-points, spin-polarised, 7 steps): 49 s on 4 vCPUs (Intel Xeon).", "r²SCAN relaxation (8 atoms, 240 k-points, spin-polarised, 7 steps): 18 s on 16 vCPUs (AMD EPYC).", "r²SCAN single point with band energies (8 atoms, 288 k-points, bands at 255 k-points): 18 s on 4 vCPUs (Intel Xeon 6975P-C).", "Together these used 39 vCPU-minutes."]}}